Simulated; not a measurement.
{"formula": "TlSeO3", "space_group": "P2_1/c", "property": "spin–orbit splittings at the band edges", "method": {"name": "r²SCAN with spin–orbit coupling", "program": "dft", "known_error": "In our tests on 11 semiconductors with no atom heavier than tellurium, r²SCAN's split-off energies were typically 5% under the measured ones (in Carrier and Wei, arXiv:cond-mat/0403409), while its gaps are usually too narrow, and its spin splittings have had only one test against measurement (Sakano et al., arXiv:1205.3005)."}, "notes": ["The bands, and so the gap, were made self-consistent with spin–orbit coupling, with no atom moved.", "The crystal has an inversion, which with time reversal keeps every level twofold, so no band's spins are split.", "Coordinates of k are in the reciprocal axes of the conventional cell.", "The remaining notes are on the crystal's structure and ground state.", "The gap in r²SCAN is typically 20 to 30% too narrow, by our tests."], "caution": "The crystal's structure or ground state is in some doubt; see the notes after the results.", "structure": {"cell": {"a": 5.595, "b": 6.756, "c": 10.351, "beta": 122.63}, "sites": [["Tl", "2a", 0, 0, 0], ["Tl", "2d", 0.5, 0, 0.5], ["Se", "4e", 0.2339, 0.0411, 0.7415], ["O", "4e", 0.0804, 0.6427, 0.905], ["O", "4e", 0.3129, 0.1939, 0.8896], ["O", "4e", 0.4662, 0.1258, 0.695]], "relaxed_in": "r²SCAN", "starting_structure": "a guess, made by putting other elements into another crystal's structure, and relaxing or resizing it with learned potentials"}, "values": {"r²SCAN_gap_without_the_coupling_eV": 2.03, "r²SCAN_gap_with_the_coupling_eV": 2.01, "valence_top_at": "Γ", "conduction_bottom_at": "zone-boundary point k = (0, 0.5, 0.5)", "valence_spin_splitting_meV": 0, "valence_spin_splitting_coefficient_α_eV_Å": 0, "conduction_spin_splitting_meV": 0, "conduction_spin_splitting_coefficient_α_eV_Å": 0}, "ground_state": {"method": "r²SCAN", "program": "dft", "energy_above_hull_meV_per_atom": 0, "magnetic_order": "none"}, "notes_on_the_results": {"notes": ["Without the coupling, neither edge is a threefold level that lies clear of the other bands, so no split-off energy is given.", "The remaining notes are on the crystal's structure and ground state.", "Learned potentials relaxed some other structures of this formula and put them higher, and DFT didn't calculate them, so one may still be lower."]}, "run_times": {"this_property": ["r²SCAN+SOC single point with band energies (20 atoms, 36 k-points, with a search for the band edges over many further k-points): 37 s on 16 vCPUs (Intel Xeon)."]}}